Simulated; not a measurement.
{"formula": "Ba5Er8Zn4O21", "space_group": "I4/m", "property": "phonon spectrum", "method": {"name": "harmonic phonons by finite displacements in r²SCAN", "program": "Our DFT code for the forces and phonopy 4.13 for the interpolation, with our own scripts for the force constants and sums", "known_error": "In our tests of r²SCAN on insulators without moments, the highest optical frequency at Γ, without any longitudinal shift, was typically 1.3% from the measured one (91 crystals) and the entropy at 298 K 1.2% (62), with nine in ten within about 6 and 4%, but one soft polar mode was 30% too low."}, "notes": ["The force constants are from frozen waves at 4 distinct wavevectors, on a superlattice that is at least 11 Å across.", "The LO–TO splitting is from Born charges and ε∞ found by perturbation theory in our DFT code with r²SCAN.", "The optical frequencies at Γ are without the shift of the longitudinal modes.", "The sums over the modes are given whether or not the crystal survives to each temperature, and leave out anharmonicity and thermal expansion.", "The sums also lack the part of the 4f electrons that are held in the core.", "An instability between the calculated wavevectors could be missed, as could a weak one to a uniform strain.", "The Debye temperature is that of a Debye spectrum with the same mean frequency, and can lie far from the usual one, which rests on the sound waves.", "The dispersion's lines are in the reciprocal axes of the conventional cell, and run from Γ up to the wave that doubles the primitive cell. A point with * is interpolated, which is least sure for the lowest branches, and can make a real mode imaginary. At ζ = 0 the longitudinal modes have their shift for that direction. Only the lowest and the highest modes are listed, and … stands for the rest.", "Wavevectors q are in the reciprocal axes of the conventional cell. After ≡ comes the shortest equivalent one.", "Our tests of these vibrations against measurement had no crystal with a partly filled 4f shell in the core.", "The remaining notes are on the crystal's structure and ground state.", "Er is calculated as trivalent, with its 4f electrons held in the core, so their moment and levels are left out. Its PAW file is pslibrary's, regenerated with an added f projector that was set by agreement with VASP.", "The gap in r²SCAN is usually too narrow, but the 4f levels that are left out, above all Pr's and Tb's, can really lie inside a wide gap, and make the real one narrower still."], "structure": {"cell": {"a": 13.642, "c": 5.661}, "sites": [["Ba", "2a", 0, 0, 0], ["Ba", "8h", 0.1398, 0.4641, 0], ["Er", "8h", 0.168, 0.7525, 0], ["Er", "8h", 0.3577, 0.5881, 0], ["Zn", "8h", 0.0405, 0.2498, 0], ["O", "2b", 0, 0, 0.5], ["O", "8h", 0.0386, 0.6294, 0], ["O", "16i", 0.0482, 0.8226, 0.2502], ["O", "16i", 0.1481, 0.2574, 0.2481]], "relaxed_in": "r²SCAN", "starting_structure": "a measured one from the Crystallography Open Database"}, "values": {"has_imaginary_modes": false, "highest_frequency_cm-1": 616, "optical_frequencies_at_gamma_cm-1": [66, 70, 78, 78, 83, 83, 84, 86, 90, 94, 94, 101, 101, 102, 103, 107, 107, 113, 119, 119, 119, 124, 130, 131, 138, 138, 138, 143, 143, 148, 148, 150, 156, 161, 167, 168, 170, 170, 178, 178, 182, 182, 187, 188, 189, 194, 194, 204, 218, 219, 228, 229, 229, 235, 235, 242, 243, 245, 245, 247, 277, 278, 284, 284, 290, 290, 300, 302, 305, 305, 309, 311, 319, 328, 328, 333, 350, 355, 356, 356, 364, 373, 385, 385, 399, 405, 405, 423, 440, 440, 445, 446, 469, 474, 474, 477, 478, 485, 485, 496, 498, 520, 520, 550, 572, 583, 583, 589, 604, 609, 609], "highest_longitudinal_frequency_at_gamma_cm-1": 610, "frequencies_at_zone_boundary_cm-1": {"q = (1/2, 1/2, 0)": [36, 45, 46, 57, 76, 80, 80, 83, 84, 86, 88, 90, 91, 92, 95, 98, 100, 100, 101, 107, 111, 116, 119, 121, 122, 128, 129, 133, 136, 138, 140, 142, 149, 154, 155, 156, 161, 166, 167, 171, 174, 176, 177, 178, 179, 183, 187, 191, 192, 201, 202, 215, 224, 226, 227, 228, 232, 235, 237, 240, 250, 264, 264, 273, 276, 278, 289, 290, 297, 300, 300, 301, 304, 306, 310, 332, 337, 342, 354, 355, 359, 365, 365, 369, 380, 383, 390, 397, 408, 420, 434, 447, 447, 447, 453, 466, 470, 482, 482, 484, 485, 498, 501, 508, 536, 540, 557, 573, 574, 584, 597, 601, 610, 612], "q = (0, 0, 1) ≡ (1, 0, 0)": [53, 53, 57, 61, 63, 63, 67, 67, 81, 88, 89, 89, 97, 97, 98, 103, 103, 103, 109, 113, 117, 117, 123, 126, 126, 129, 133, 133, 134, 135, 139, 142, 142, 142, 149, 152, 160, 162, 162, 167, 172, 174, 174, 179, 182, 182, 190, 190, 194, 197, 204, 222, 227, 227, 228, 231, 231, 235, 236, 249, 249, 253, 259, 259, 272, 276, 292, 300, 301, 301, 301, 305, 305, 307, 314, 324, 330, 351, 351, 353, 353, 357, 369, 369, 384, 387, 388, 397, 423, 428, 428, 431, 445, 445, 460, 460, 461, 481, 481, 484, 485, 497, 503, 518, 539, 539, 565, 575, 575, 575, 596, 605, 605, 616], "q = (1/2, 0, 1/2)": [68, 69, 71, 75, 76, 81, 81, 84, 86, 87, 89, 90, 94, 97, 101, 101, 101, 103, 108, 109, 112, 115, 119, 119, 124, 124, 132, 134, 136, 139, 140, 148, 152, 154, 156, 167, 168, 168, 174, 174, 176, 178, 178, 189, 191, 192, 202, 219, 224, 225, 225, 232, 235, 238, 238, 245, 246, 247, 258, 262, 266, 272, 275, 285, 286, 291, 293, 301, 301, 312, 313, 325, 332, 344, 352, 359, 360, 370, 373, 379, 384, 389, 395, 396, 401, 401, 410, 414, 416, 418, 427, 428, 431, 441, 449, 458, 459, 463, 483, 487, 493, 494, 508, 528, 536, 540, 542, 562, 566, 574, 577, 578, 582, 593]}, "dispersion_cm-1": {"(ζ, 0, 0)": {"ζ = 0": [0, 0, 0, 66, 70, 78, 78, 83, 84, 85, 86, 90, 94, 95, 101, 101, 102, 103, "…", 589, 591, 604, 609, 610], "ζ = 1/2*": [29, 33, 58, 63, 69, 70, 73, 82, 82, 83, 88, 90, 93, 93, 95, "…", 582, 598, 602, 607, 614], "ζ = 1": [53, 53, 57, 61, 63, 63, 67, 67, 81, 88, 89, 89, 97, 97, 98, 103, 103, 103, 109, 113, "…", 575, 575, 575, 596, 605, 605, 616]}, "(ζ, ζ, 0)": {"ζ = 0": [0, 0, 0, 66, 70, 78, 78, 83, 84, 85, 86, 90, 94, 95, 101, 101, 102, 103, "…", 589, 591, 604, 609, 610], "ζ = 1/4*": [20, 26, 45, 58, 68, 77, 77, 80, 85, 86, 90, 92, 95, 96, 96, 98, "…", 585, 597, 601, 610, 611], "ζ = 1/2": [36, 45, 46, 57, 76, 80, 80, 83, 84, 86, 88, 90, 91, 92, 95, "…", 584, 597, 601, 610, 612]}, "(0, 0, ζ)": {"ζ = 0": [0, 0, 0, 66, 70, 78, 78, 83, 83, 86, 86, 90, 94, 94, 101, 101, 102, 103, 107, 107, 114, 119, "…", 572, 583, 583, 589, 604, 609, 609], "ζ = 1/2*": [66, 66, 72, 72, 74, 80, 81, 87, 87, 87, 90, 92, 92, 97, 100, 103, 103, 105, 107, 110, 110, "…", 562, 565, 574, 574, 582, 582, 594], "ζ = 1": [53, 53, 57, 61, 63, 63, 67, 67, 81, 88, 89, 89, 97, 97, 98, 103, 103, 103, 109, 113, "…", 575, 575, 575, 596, 605, 605, 616]}}, "density_of_states": {"bin_width_cm-1": 40, "percent_of_modes": [0, 5, 15, 11, 10, 8, 6, 8, 5, 7, 6, 5, 4, 3, 5, 1]}, "mean_frequency_cm-1": 274, "mean_frequency_by_element_cm-1": {"Ba": 106, "Er": 145, "Zn": 198, "O": 378}, "debye_temperature_of_the_mean_frequency_K": 526, "widest_gap_cm-1": 0, "zero_point_energy_meV_per_atom": 51.0, "vibrational_free_energy_meV_per_atom": {"50 K": 51, "100 K": 48, "200 K": 36, "298 K": 14, "600 K": -91, "1000 K": -287}, "vibrational_entropy_J_per_K_mol_atoms": {"50 K": 2.0, "100 K": 7.1, "200 K": 17.0, "298 K": 24.8, "600 K": 40.7, "1000 K": 53.1}, "isochoric_heat_capacity_J_per_K_mol_atoms": {"50 K": 4.5, "100 K": 10.6, "200 K": 17.9, "298 K": 21.0, "600 K": 23.8, "1000 K": 24.5}, "isochoric_specific_heat_at_298_K_J_per_g_K": 0.305, "mean_on_site_force_constant_N_per_m": {"Ba": 107, "Er": 252, "Zn": 177, "O": 149}, "rms_displacement_along_one_axis_at_298_K_Å": {"Ba": 0.081, "Er": 0.062, "Zn": 0.072, "O": 0.082}, "rms_displacement_along_one_axis_at_0_K_Å": {"Ba": 0.036, "Er": 0.029, "Zn": 0.039, "O": 0.057}, "rms_displacement_by_axis_at_298_K_Å": {"Ba": {"c": 0.078, "perpendicular to c": 0.083}, "Er": {"c": 0.062, "perpendicular to c": 0.062}, "Zn": {"c": 0.073, "perpendicular to c": 0.072}, "O": {"c": 0.081, "perpendicular to c": 0.082}}}, "ground_state": {"method": "r²SCAN", "program": "our DFT code", "energy_above_hull_meV_per_atom": 0, "magnetic_order_without_4f_moments": "none"}, "notes_on_the_results": {"notes": ["The zone's boundary is listed only where a wave doubles the cell. The softest mode there has 58% of its kinetic energy on Er, 18% on Ba, 14% on O and 10% on Zn, and moves the atoms mostly along c.", "The spectrum has no gap wider than 6 cm⁻¹."]}, "run_times": {"this_property": ["Our DFT code, r²SCAN single point (38 atoms, 24 k-points): 76 s on 4 vCPUs (Intel Xeon).", "Our DFT code, r²SCAN single point, 147 runs: from 19 s (38 atoms, 24 k-points) to 2.2 min (76 atoms, 12 k-points) on 16 vCPUs (Intel Xeon), summing to 2.8 h.", "Our DFT code, r²SCAN DFPT permittivity and Born charges with their ground state (38 atoms, 24 k-points, 24-point k-mesh for the field's response in a reduced basis): 9.2 min on 16 vCPUs (Intel Xeon).", "phonopy, phonon spectrum and thermal properties from given force constants (38 atoms): 37 s on 4 vCPUs (Intel Xeon).", "phonopy, phonon density of states from given force constants (38 atoms): 13 s on 4 vCPUs (Intel Xeon).", "phonopy, phonon dispersion from given force constants (38 atoms): 2 s on 4 vCPUs (Intel Xeon).", "Together these used 47 vCPU-hours."]}}